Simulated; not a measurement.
{"formula": "TlAlIrO6", "space_group": "P-31c", "property": "Bader charges", "method": {"name": "r²SCAN, with Bader's analysis of the density", "program": "our DFT code", "known_error": "In our tests on over 100 crystals, our DFT code's and VASP's mean charges of an element differed by 0.01 e in the median, and by about 0.3 e at most, in perchlorates, where our DFT code's match a calculation with all the electrons."}, "notes": ["A Bader charge is not an oxidation state: in a salt it's usually smaller, and in an alloy it also counts how the atoms share the space.", "Our own script averages the atoms' charges, and gives any maximum of the density on a bond between two like atoms of a non-metal or metalloid to those atoms.", "The values leave out spin–orbit coupling.", "The remaining notes are on the crystal's structure and ground state.", "The magnetic orders were compared without spin–orbit coupling, which is strong on Ir, and can change which is lowest.", "r²SCAN can choose the wrong magnetic order, or give one to a crystal that really has none."], "caution": "The crystal's structure or ground state is in some doubt; see the notes after the results.", "values": {"mean_charges_e": {"Tl": 1.74, "Al": 2.59, "Ir": 2.29, "O": -1.1}, "mean_basin_volumes_Å3": {"Tl": 15.6, "Al": 3.1, "Ir": 10.6, "O": 12.4}}, "structure": {"cell": {"a": 5.042, "c": 9.408}, "sites": [["Tl", "2b", 0, 0, 0], ["Al", "2c", "1/3", "2/3", 0.25], ["Ir", "2d", "2/3", "1/3", 0.25], ["O", "12i", 0.0045, 0.3698, 0.1402]], "relaxed_in": "r²SCAN", "starting_structure": "a calculated one from the Alexandria database"}, "ground_state": {"method": "r²SCAN", "program": "our DFT code", "energy_above_hull_meV_per_atom": 62, "magnetic_order": "antiferromagnetic", "kind_of_order_is_decided_in_this_method": false}, "notes_on_the_results": {"notes": ["The remaining notes are on the crystal's structure and ground state.", "The magnetic order is undecided, since the states that were compared may fill their orbitals differently.", "The ground state's band edges weren't searched for again with spin–orbit coupling, so its gap with that may be too wide.", "Without a U, the gap in r²SCAN of a compound with moments on an open d shell can be several times too narrow."]}, "run_times": {"this_property": ["Our DFT code, r²SCAN single point with Bader charges (36 atoms, 90 k-points, spin-polarised): 35 s on 16 vCPUs (Intel Xeon)."]}}